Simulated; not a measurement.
{"formula": "Eu2Pt4AlSi3", "space_group": "P-4m2", "property": "Bader charges", "method": {"name": "r²SCAN, with Bader's analysis of the density", "program": "our DFT code", "known_error": "In our tests on over 100 crystals, our DFT code's and VASP's mean charges of an element differed by 0.01 e in the median, and by about 0.3 e at most, in perchlorates, where our DFT code's match a calculation with all the electrons."}, "notes": ["Sites are numbered by element in the order of the structure's list, and are given only where an element's atoms differ by 0.05 e or more.", "A Bader charge is not an oxidation state: in a salt it's usually smaller, and in an alloy it also counts how the atoms share the space.", "Our own script averages the atoms' charges, and gives any maximum of the density on a bond between two like atoms of a non-metal or metalloid to those atoms.", "Electrons between the atoms, as in an electride, count as an atom's unless the density has a maximum there.", "The values leave out spin–orbit coupling.", "The remaining notes are on the crystal's structure and ground state.", "r²SCAN puts Eu's filled 4f levels too high, which narrows the gap of a compound of divalent Eu or closes it, and its volume can be 5% too small. It also binds trivalent Eu too weakly, by about 0.6 eV for each Eu atom beyond its usual error, in our test against measurement.", "r²SCAN can choose the wrong magnetic order in a metal."], "caution": "The crystal's structure or ground state is in some doubt; see the notes after the results.", "structure": {"cell": {"a": 4.228, "c": 10.086}, "sites": [["Eu", "2g", 0, 0.5, 0.2506], ["Pt", "1a", 0, 0, 0], ["Pt", "1b", 0.5, 0.5, 0], ["Pt", "2g", 0, 0.5, 0.632], ["Al", "1c", 0.5, 0.5, 0.5], ["Si", "1d", 0, 0, 0.5], ["Si", "2g", 0, 0.5, 0.871]], "relaxed_in": "r²SCAN", "starting_structure": "a guess, made by putting other elements into another crystal's structure, and relaxing or resizing it with learned potentials"}, "values": {"mean_charges_e": {"Eu": 1.44, "Pt": -1.77, "Al": 1.93, "Si": 0.75}, "charges_of_unlike_sites_e": {"Pt1": -1.19, "Pt2": -1.21, "Pt3": -2.33, "Si1": 0.57, "Si2": 0.84}, "mean_basin_volumes_Å3": {"Eu": 17.8, "Pt": 24.9, "Al": 6.6, "Si": 12.9}}, "ground_state": {"method": "r²SCAN", "program": "our DFT code", "energy_above_hull_meV_per_atom": 5, "magnetic_order": "antiferromagnetic"}, "notes_on_the_results": {"notes": ["The remaining notes are on the crystal's structure and ground state.", "Spin–orbit coupling takes the ground state's density of states at the Fermi level from 0.76 to 0.96 per eV per atom. So large a change may come from a sharp peak, and is then unreliable."]}, "run_times": {"this_property": ["Our DFT code, r²SCAN single point with Bader charges (20 atoms, 288 k-points, spin-polarised): 2.5 min on 16 vCPUs (Intel Xeon)."]}}